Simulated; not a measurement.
{"formula": "MgSe2O5", "space_group": "Pbcn", "property": "point defect", "of": {"defect": "interstitial Mg"}, "method": {"name": "r²SCAN supercell at one k-point, searched from several starting structures in PBEsol, corrected for its size, and set against HSE06's band edges", "program": "VASP 6.6.1, with our DFT code for the band edges and the permittivity, and pydefect 0.10.1 for the correction", "known_error": "This sort of defect wasn't checked systematically, but donors' levels deeper than 0.1 eV were 0.4 eV from measured ones on average, and anion vacancies' 0.6 eV; formation energies were 0.5 eV off for Schottky and Frenkel pairs, nearly all in halides, and a like calculation of neutral oxygen vacancies was 0.8 eV off."}, "notes": ["Charges from +2 to 0 were calculated, in a supercell of 128 atoms whose images lie 12.4 Å apart. There, at one mean-value k-point, away from Γ, VASP relaxed seven defect structures with PBEsol, and then, with r²SCAN, the best at each charge that the defect held. A relaxation stops, often at its first step in the second functional, once it is predicted to gain under 4 meV more in the first or 8 meV in the second, and that gain is counted. One that runs out of steps may have up to 50 meV left. The size correction (after Kumagai and Oba) uses a static permittivity of 6.8 to 11.4 by axis.", "The remaining notes are on the crystal's structure and ground state.", "The gap in r²SCAN is typically 20 to 30% too narrow, by our tests."], "caution": "Some of these results are doubtful; see the notes after them.", "structure": {"cell": {"a": 6.825, "b": 10.39, "c": 6.044}, "sites": [["Mg", "4c", 0, 0.0601, 0.25], ["Se", "8d", 0.1329, 0.3456, 0.0304], ["O", "4c", 0, 0.4315, 0.25], ["O", "8d", 0.1576, 0.0679, 0.5477], ["O", "8d", 0.1912, 0.2086, 0.1572]], "relaxed_in": "r²SCAN", "starting_structure": "a calculated one from the Materials Project"}, "values": {"host_band_gap_eV": 4.4, "stable_charges": [2, 1, 0], "further_charges_may_be_stable": true, "transition_levels": [{"charges": "+2/+1", "above_valence_band_eV": 1.98, "below_conduction_band_eV": 2.42}, {"charges": "+1/0", "above_valence_band_eV": 2.04, "below_conduction_band_eV": 2.36}], "formation_energy_with_fermi_level_at_valence_band_top_eV": {"+2": -0.39, "+1": 1.58, "0": 3.62}, "formation_energy_with_fermi_level_in_mid_gap_eV": 3.62, "growth_for_these_energies": {"favours_the_defect": "most", "chemical_potentials_from_elements_at_0_K_eV": {"Mg": -5.4}, "in_equilibrium_with": ["elemental Se", "solid MgSeO₃ (structure by analogy)"]}, "opposite_growth": {"chemical_potentials_from_elements_at_0_K_eV": {"Mg": -5.82}, "in_equilibrium_with": ["O₂ gas at 1000 K and 1 bar", "elemental Se"], "adds_to_formation_energy_eV": 0.42}, "unpaired_electrons": {"+2": 0, "+1": 1, "0": 0}, "capture_of_a_carrier": {"charge_before": 1, "captures": "electron", "zero_phonon_line_eV": 2.36, "relaxation_energy_eV": 1.25, "mean_phonon_energy_meV": 56, "huang_rhys_factor": 22.3, "classical_barrier_to_nonradiative_capture_eV": 0.25, "emission_peak_if_radiative_eV": 1.11, "emission_width_at_300_K_eV": 0.7}}, "ground_state": {"method": "r²SCAN", "program": "our DFT code", "energy_above_hull_meV_per_atom": 0, "magnetic_order": "none"}, "notes_on_the_results": {"notes": ["Aligned by the mean electrostatic potential, HSE06's valence-band top lies 0.53 eV below r²SCAN's, and its conduction-band bottom 0.37 eV above r²SCAN's, whose gap is 3.50 eV with the supercell's settings. Unless it is said below, a deep level stays put while those edges move, so its depth changes by that edge's shift.", "At a charge of +2, it has 6 O at 1.93 to 2.27 Å. At a charge of +1, with one unpaired electron and 55% of the atoms' spin on one Se, it has 5 O at 1.96 to 2.08 Å, and one Se atom has moved 0.9 Å away from it. At a charge of 0, it has 5 O at 1.95 to 2.04 Å, and one Se atom has moved 1.2 Å off its site.", "From its element at 0 K, whatever else that would form, it costs 5.40 eV less.", "At a charge of +1 the defect can capture an electron from the conduction-band bottom, which frees 2.36 eV. The atoms then move, by 4.9 amu^½ Å in mass-weighted distance, and give 1.25 eV to phonons, so the emission peaks at 1.11 eV. Of that relaxation, 0.27 eV is the correction for the cell's size, mostly for the ions' polarisation beyond it. The motion and its forces are only those within the cell. By the forces that set off that motion, the phonons' mean energy is 56 meV, and so the Huang–Rhys factor is 22. That makes the band 0.62 eV wide at half its height in the cold, and 0.70 eV at 300 K. The two states' parabolas cross 0.25 eV up, which is the classical barrier to capture without light. Any error in HSE06's gap passes into these energies. Stiff modes rule the phonons' mean energy, so the Huang–Rhys factor is a lower bound. The electron is taken from its band's edge, though by this method it first traps itself in this crystal, by 1.22 eV, which would lower the zero-phonon line by as much. In our tests in GaN, this method's emission peaks were 0.15 to 0.9 eV too low.", "No run was made at a negative charge, since the search stops where PBEsol shows no level of the defect's own for more electrons, so such a state isn't ruled out.", "O₂ is taken as no richer than at 1000 K and 1 bar, and all else is at 0 K. With the Fermi level less than 0.20 eV above the valence-band top its energy is below zero, so it would form until it had pushed the Fermi level back.", "The charge +1 is stable by only 0.03 eV, which is within this method's error, so it may not be stable at all. Only its likeliest places were calculated, so a lower one may have been missed. Only the nearest neighbours are listed, so longer bonds may be left out. HSE06 often makes so wide a gap too narrow, by a few tenths of an eV or, in the widest, by over 2 eV, so levels may lie further from one edge or both than is given, and one just inside the true gap may be missed. The edges' error also passes into the formation energies of charged states, and of those with a shallow or localised carrier."]}, "run_times": {"this_property": ["Our DFT code, r²SCAN single point (32 atoms, 24 k-points): 16 s on 4 vCPUs (AMD EPYC).", "Our DFT code, HSE06 single point with band energies (32 atoms, 18 k-points, bands at 1 k-point): 92 s on 16 vCPUs (AMD EPYC).", "Our DFT code, r²SCAN single point with band energies (32 atoms, 75 k-points, bands at 4 k-points): 11 s on 16 vCPUs (AMD EPYC).", "Our DFT code, r²SCAN DFPT Γ-point phonons, permittivity and Born charges with their ground state (32 atoms, 24 k-points, further k-points of its own for the field's response): 2.1 min on 16 vCPUs (AMD EPYC).", "pydefect, finite-size charge corrections, 8 runs: 2 to 3 s each on 4 vCPUs (AMD EPYC), summing to 21 s.", "Its runs, timed or not, include those on the perfect crystal, and any on an element, but not those behind its hull of competing phases."]}}